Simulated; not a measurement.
{"formula": "Ni2PdPt6", "space_group": "C2/m", "property": "electric field gradients and quadrupole couplings", "method": {"name": "r²SCAN", "program": "dft", "known_error": "In our tests on 74 crystals, none a known magnet or with a U, 83 quadrupole couplings lay typically 10% from the measured ones, but small ones can be far off, and in four salts with nearly degenerate d orbitals Fe's Mössbauer splittings were mostly 1.6 to 3 times too large."}, "notes": ["Spin–orbit coupling is left out, which can move the gradients at and beside Pt. In our tests it moved some heavy elements' by next to nothing, and Bi's in Bi₂Se₃ by over half.", "The gradients are those of the magnetic state, whose order, uneven filling of the orbitals or slight distortion can give a site a gradient or an asymmetry that the structure's symmetry forbids.", "The remaining notes are on the crystal's structure and ground state.", "r²SCAN can give a metal moments that are too large, or that the real one lacks, and can choose the wrong order."], "caution": "Some of these results are doubtful; see the notes after them.", "structure": {"cell": {"a": 14.162, "b": 2.747, "c": 8.197, "beta": 125.06}, "sites": [["Ni", "4i", 0.3352, 0, 0.6669], ["Pd", "2a", 0, 0, 0], ["Pt", "4i", 0.0053, 0, 0.3348], ["Pt", "4i", 0.3234, 0, 0.3407], ["Pt", "4i", 0.3347, 0, 0.9983]], "relaxed_in": "r²SCAN", "starting_structure": "a calculated one from the Alexandria database"}, "values": {"sites": null}, "ground_state": {"method": "r²SCAN", "program": "dft", "energy_above_hull_meV_per_atom": 5, "magnetic_order": "antiferromagnetic"}, "notes_on_the_results": {"notes": ["The gradients are for atoms at rest. Vzz is the tensor's principal value of largest size, in 10²¹ V/m², and η its asymmetry. A site's number counts its element's sites in the structure's order. None is given as a value, since a gradient at Pt didn't settle.", "At Pt1, Vzz = +5.79 at 32° to its shortest bond (to Ni) and η = 0.37. A coarser mesh of k-points changes it by 12%.", "At Pt2, Vzz = +9.40 at 42° to its shortest bond (to Ni) and η = 0.06. A coarser mesh of k-points changes it by 8%.", "The gradient at Pt3 didn't settle, since its Vzz of about +3.36 changes by 1.54 on a coarser mesh of k-points.", "By Löwdin's projections, Pt1's d orbitals hold 8.99 electrons, and dxy + dx²−y² − (dxz + dyz)/2 − dz² is −0.10, with z along the axis of Vzz; Pt2's d orbitals hold 8.99 electrons, and dxy + dx²−y² − (dxz + dyz)/2 − dz² is −0.09, with z along the axis of Vzz. These counts move charge from anions to cations, so they compare only between sites with like neighbours, and to about 0.03 electron. A positive imbalance makes Vzz more positive, but uneven p orbitals, which aren't counted, often outweigh it.", "Vzz at other sites: Ni −0.99, Pd −1.78.", "At another element's site that isn't called unsure, a coarser mesh of k-points may change the gradient by up to a quarter, or by 0.04 × 10²¹ V/m² where it is small."]}, "run_times": {"this_property": ["r²SCAN single point with electric field gradients, 2 runs (18 atoms, spin-polarised, 800 eV cutoff): 2.0 min (324 k-points) and 18 min (768 k-points) on 16 vCPUs (AMD EPYC).", "r²SCAN single point (18 atoms, 324 k-points, spin-polarised): 97 s on 16 vCPUs (AMD EPYC).", "Together these used 5.6 vCPU-hours."]}}